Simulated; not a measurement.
{"formula": "BiIn2GaS6", "space_group": "P2_1/m", "property": "point defect", "of": {"defect": "Sn on Bi's site"}, "method": {"name": "HSE06 supercell at one k-point, with the atoms held where r²SCAN+rVV10 left them after a search in PBEsol, and corrected for its size", "program": "VASP 6.6.1, with our DFT code for the band gap and the permittivities, and pydefect 0.10.1 for the correction", "known_error": "Twenty donors' levels were 0.13 eV from measured ones on average, but the eight deeper than 0.1 eV were 0.3 off and the worst 1.2."}, "notes": ["Charges from +1 to −1 were calculated, in a supercell of 60 atoms whose images lie 11.2 Å apart. There, at one mean-value k-point, away from Γ, VASP relaxed nine defect structures with PBEsol, and then, with r²SCAN+rVV10, the best at each charge that the defect held. A relaxation stops, often at its first step in the second functional, once it is predicted to gain under 4 meV more in the first or 8 meV in the second, and that gain is counted. One that runs out of steps may have up to 50 meV left. The size correction (after Kumagai and Oba) uses a static permittivity of 13 to 25 by axis.", "Only the nearest neighbours are listed, so longer bonds may be left out.", "In such a compound of Bi, HSE06's gap may be too wide as well as too narrow, and the levels' depths err with it.", "The remaining notes are on the crystal's structure and ground state.", "Without spin–orbit coupling, the gap in r²SCAN+rVV10 of a compound of Pb, Bi or Po can be far wider than the real one, as it is in PbTe and Bi₂Te₃.", "With spin–orbit coupling a gap in r²SCAN+rVV10 is usually too narrow, so it needn't be nearer the real one than the gap without."], "values": {"host_band_gap_eV": 2.72, "stable_charges": [1, -1], "further_charges_may_be_stable": true, "transition_levels": [{"charges": "+1/-1", "above_valence_band_eV": 1.07, "below_conduction_band_eV": 1.65}]}, "structure": {"cell": {"a": 11.186, "b": 3.8, "c": 12.283, "beta": 116.81}, "sites": [["Bi", "2e", 0.0936, 0.25, 0.388], ["In", "2e", 0.2401, 0.25, 0.7764], ["In", "2e", 0.4498, 0.25, 0.3563], ["Ga", "2e", 0.6666, 0.25, 0.9058], ["S", "2e", 0.0109, 0.25, 0.7803], ["S", "2e", 0.2381, 0.25, 0.1309], ["S", "2e", 0.4584, 0.25, 0.7336], ["S", "2e", 0.6418, 0.25, 0.0769], ["S", "2e", 0.656, 0.25, 0.5688], ["S", "2e", 0.8593, 0.25, 0.396]], "relaxed_in": "r²SCAN+rVV10", "starting_structure": "a calculated one from the Materials Project"}, "ground_state": {"method": "r²SCAN+rVV10", "program": "our DFT code", "energy_above_hull_meV_per_atom": 0, "magnetic_order": "none"}, "notes_on_the_results": {"notes": ["VASP then ran HSE06 on three of the defect's structures and on the perfect cell, with the atoms held. Those are the states that were stable in r²SCAN or might become so, and the hybrid hasn't tested any other charge. The valence-band top is the perfect cell's highest level, moved by r²SCAN's step from its k-point to the true top, and the gap of 2.7 eV is HSE06's by our DFT code. These values leave out spin–orbit coupling, which narrows the ground state's gap by 0.31 eV.", "As the Fermi level rises through the gap, the defect's charge goes from +1 to −1. (+1/−1) lies 1.07 eV above the valence-band top and 1.65 eV below the conduction-band bottom. It takes more than one electron at once, but there the charge 0 lies 0.02 eV higher, so near that a negative U isn't shown.", "Counting from the valence-band top, the study from r²SCAN+rVV10's energies, in the same gap, has (+1/0) at 1.03 eV; (0/−1) at 1.11 eV.", "At a charge of −1, it has 7 S at 2.68 to 3.23 Å, where Bi had 7 S at 2.66 to 3.22 Å. At a charge of +1, it has 5 S at 2.44 to 2.64 Å, where Bi had 7 S at 2.66 to 3.22 Å (of which 2 S are now 3.63 Å away), and lies 0.6 Å off the site."]}, "run_times": {"this_property": ["Our DFT code, r²SCAN single point, 2 runs (20 atoms): 8 s (24 k-points) and 22 s (84 k-points) on 4 vCPUs (AMD EPYC 9R45).", "Our DFT code, r²SCAN single point with band energies, 5 runs (20 atoms): from 17 s (24 k-points, bands at 45 k-points) to 27 s (24 k-points, bands at 57 k-points) on 4 vCPUs, summing to 1.8 min.", "Our DFT code, HSE06 single point with band energies (20 atoms, 20 k-points, bands at 5 k-points): 2.4 min on 32 vCPUs (AMD EPYC).", "Our DFT code, r²SCAN DFPT Γ-point phonons, permittivity and Born charges with their ground state (20 atoms, 40 k-points, further k-points of its own for the field's response): 2.2 min on 16 vCPUs (Intel Xeon).", "pydefect, finite-size charge corrections, 10 runs: 2 to 3 s each on 4 vCPUs, summing to 21 s.", "Its runs, timed or not, include those on the perfect crystal, and the semilocal search for the defect's structures."]}}